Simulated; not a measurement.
{"formula": "Ti2WP2", "space_group": "P4/mbm", "property": "optical response and colour of a metal", "method": {"name": "r²SCAN", "program": "dft", "known_error": "In our tests on 21 metals, its reflectance near 633 nm missed the measured one by 4 percentage points in the median, but by 19 to 28 in copper, TiN and AuAl₂, and in an earlier test by 38 in VN."}, "notes": ["The spectrum is that of independent particles, without local fields or spin–orbit coupling. The free electrons' damping isn't calculated, but taken as 0.1 eV. The transitions between bands are smeared by 0.1 eV, and their lifetimes, which would smooth peaks and dips, are left out.", "A reflectance is a flat surface's at normal incidence, and the colour is that of its mirror reflection in daylight. They and ε are means over polarisations. The film is free-standing and has that mean ε, and the sunlight is AM1.5G. The sphere is far smaller than the wavelength, and a value for a range is a mean over photon energy.", "The lowest plasmon is taken as the first energy at which ε₁ rises through zero with an ε₂ under 2, or under 5 if that zero is sharp. The strongest peak of energy loss can lie far higher. Over 8 eV ε₁ often grazes zero, so the plasmon can be many eV wide, and another zero could have counted. Its energy hasn't been tested against measurement."], "values": {"unscreened_plasma_energy_of_free_electrons_eV": 4.65, "least_unscreened_plasma_energy_over_polarisations_eV": 4.55, "polarisation_of_plasmon_and_onset": "none, as they are those of the mean ε", "lowest_plasmon_eV": 21.51, "interband_onset_eV": null, "reflectance_percent": {"450 nm": 45, "550 nm": 54, "633 nm": 60, "650 nm": 61}, "permittivity_at_633_nm": {"ε1": -6.0, "ε2": 20}, "interband_ε2": {"0.5 eV": 54, "0.75 eV": 68, "1 eV": 46, "1.25 eV": 39, "1.5 eV": 30, "2 eV": 19, "3 eV": 13, "5 eV": 10}, "plasmonic_quality_−ε1/ε2_at_633_nm": 0.3, "colour_CIELAB": {"L*": 79, "a*": 2, "b*": 9, "C*": 9}, "sunlight_absorbed_by_an_opaque_piece_percent": 39, "daylight_through_a_10_nm_film_percent": 27, "width_of_hyperbolic_range_eV": 0.0, "absorption_of_a_small_sphere_in_water_um2_per_um3": {"400 to 700 nm": 17, "700 to 1350 nm": 4.3}, "mean_interband_ε2_from_800_to_2500_nm": 48}, "structure": {"cell": {"a": 6.399, "c": 3.437}, "sites": [["Ti", "4g", 0.1587, 0.6587, 0], ["W", "2b", 0, 0, 0.5], ["P", "4h", 0.3595, 0.8595, 0.5]], "relaxed_in": "r²SCAN", "starting_structure": "a calculated one from the Alexandria database"}, "ground_state": {"method": "r²SCAN", "program": "dft", "energy_above_hull_meV_per_atom": 129, "magnetic_order": "none"}, "notes_on_the_results": {"notes": ["The free electrons' plasma energy is 4.65 eV (4.6 across c and 4.8 along c). The mean ε₁ first rises through zero at 2.57 eV, but with an ε₂ of 13 that is too damped to count as a plasmon. The lowest zero that is sharp, or has little loss, is the plasmon at 21.51 eV.", "Up to 8 eV, the mean ε₂ of the transitions between bands has a local peak of 68 at 0.8 eV. It is already over 1 at 0.3 eV, the lowest energy that is looked at, so no onset is given. A clear window, in which it stays under 1 just above the plasmon, is looked for only where the plasmon lies under 5 eV.", "The absorption of a small sphere of it in water has no strong, clear peak between 0.5 and 5 eV, but rises to 39 μm² per μm³ by 5 eV. The sphere's plasmon needs ε₁ near −3.5 and a small ε₂.", "From 5.88 eV to 6.40 eV, ε₁ is negative for one polarisation and positive for another, and that is the widest of several such stretches. But to count as hyperbolic it has to be larger in size than ε₂ in both, and no such range is 0.05 eV wide. Within that stretch it comes nearest at 6.11 eV, where ε is 1.3 + 13i across c and −1.1 + 11i along c."]}, "run_times": {"this_property": ["r²SCAN single point with independent-particle optics (10 atoms, 400 k-points, 200-point k-mesh for the optics, 124 bands, k·p interpolation between the k-points): 91 s on 4 vCPUs (Intel Xeon)."]}}